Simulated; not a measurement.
{"conductor": "TaN (WC type)", "boundary": "(33-61) twin boundary", "disorientation_deg": 63, "series": ["The resistance of grain boundaries in TaN (WC type): twins by 180° on planes through [1-100]", "The resistance of grain boundaries in TaN (WC type): twins by 180° about the boundary's normal", "The resistance of the (33-61) twin boundary in WC type conductors"], "method": "Landauer transmission at zero bias between two semi-infinite perfect crystals, from plane-wave PAW DFT in our DFT code, in r²SCAN, PBEsol and LDA, all on one structure. The junction's potential comes from a slab of 280 atoms, with about 25 Å or more of each crystal, k-points that span 38 Å or more, Fermi–Dirac occupations at 300 K and no search for lower electronic states. Each crystal's potential comes from a bulk run of its own. The plane waves fade out smoothly around 510 eV in r²SCAN, 480 eV in PBEsol and 510 eV in LDA. The conductance per area, G, is averaged over the electrons' energies at 300 K, with the atoms at rest, and is summed over 945 inequivalent k-points in r²SCAN, which the program refined. With G₁ and G₂ the perfect crystals' ballistic conductances, the specific resistance is 1/G − (1/G₁ + 1/G₂)/2, a formula that takes the arriving electrons' directions to be randomised. G is both spins' sum, as if they mixed freely in the crystals. 1 fΩ m² is 10⁻¹⁵ Ω m². In r²SCAN, PBEsol and LDA we left out the program's second self-consistent run, at 300 K and on refined k-points.", "structure_found_by": "The clean boundary is flat, ordered and at 0 K. 3,146 trials on interatomic potentials, ranked by the learned potential PET-MAD, proposed its forms, at the crystal's own composition. r²SCAN relaxed the best in a periodic bicrystal, whose boundaries are about 12 Å apart, and this is the lowest that ended soundly, or the simplest that ties with it. It was then set between two perfect crystals at r²SCAN's lattice, which were held at the offset of that bicrystal's grains, and r²SCAN relaxed the 18 Å between them again, in a slab with about 7 Å or more of each.", "tests": "On 15 ordered grain boundaries in 11 conductors, 25 Å of each crystal in the slab changed the resistance by at most 0.5%. Relaxing a region about 10 Å thicker around each of those boundaries changed its resistance by at most 2%. As a second code, SIESTA with TBtrans repeated 200 of our smaller ordered boundaries in PBEsol, on the same structures and by the same formula. Of those, 95 had a guest, and 183 were drawn at random. It gave no result on 2 more. Our DFT code's whole resistance differed from SIESTA's by a median 1.3%, and by at most 20%.", "lab_check": "We found no usable measurement of the resistance of a boundary or fault in such a compound. On elemental metals' clean boundaries this method missed its lab check, as in earlier studies, since real polycrystals resisted up to several times as much.", "doubts": ["Some of these results are doubtful; see the notes after them."], "results": {"r²SCAN": {"specific_resistance_fOhm_m2": 170, "conductance_per_fOhm_m2": 0.005033, "perfect_crystal's_ballistic_conductance_per_fOhm_m2": 0.0345, "percent_of_channels_reflected": 85.4, "specific_resistance_by_spin_fOhm_m2": {"up": 209, "down": 694}, "program's_estimate_of_the_k_sum's_error_in_the_conductance_percent": 1.0}, "PBEsol": {"specific_resistance_fOhm_m2": 74.3, "conductance_per_fOhm_m2": 0.01037, "perfect_crystal's_ballistic_conductance_per_fOhm_m2": 0.0451, "percent_of_channels_reflected": 77.0, "specific_resistance_by_spin_fOhm_m2": {"up": 106, "down": 218}, "program's_estimate_of_the_k_sum's_error_in_the_conductance_percent": 1.0}, "LDA": {"specific_resistance_fOhm_m2": 69.0, "conductance_per_fOhm_m2": 0.01105, "perfect_crystal's_ballistic_conductance_per_fOhm_m2": 0.0465, "percent_of_channels_reflected": 76.2, "specific_resistance_by_spin_fOhm_m2": {"up": 128, "down": 148}, "program's_estimate_of_the_k_sum's_error_in_the_conductance_percent": 0.9}}, "range_across_methods_as_percent_of_their_mean": 96.6, "resistivity_that_one_such_boundary_across_a_line_every_10_nm_would_add_uOhm_cm": {"r²SCAN": 1700, "PBEsol": 743, "LDA": 690}, "copper_calculated_likewise": {"boundary": "Σ5 (210)[001] symmetric tilt boundary", "specific_resistance_fOhm_m2": {"r²SCAN": 0.142, "PBEsol": 0.14, "LAK": 0.146}, "this_boundary's_over_that": {"r²SCAN": 1200, "PBEsol": 530}}, "the_boundary": {"about": "In r²SCAN, for the clean boundary in the periodic bicrystal. A bond joins unlike atoms within 2.78 Å. An atom is disturbed if its neighbours lie, as a root mean square, over a tenth of the shortest bond from their places in either grain.", "lattice_constants_A": [2.937, 2.937, 2.885], "energy_J_m2": 2.875, "excess_volume_A3_per_A2": 0.58, "repeat's_area_A2": 44.6, "the_boundary's_plane_is": "no mirror or glide plane", "disturbed_atoms_per_nm2": 58.2, "net_bonds_missing_per_nm2": 22.4, "shortest_distances_A": {"bicrystal": {"N–N": 2.52, "N–Ta": 1.96, "Ta–Ta": 2.69}, "bulk": {"N–N": 2.88, "N–Ta": 2.23, "Ta–Ta": 2.88}}}, "its_electrons": {"method": "r²SCAN", "percent_reflected_at_0.15_eV_below_the_Fermi_level_at_it_and_0.15_eV_above": [68, 88, 94], "least_and_most_Bader_charge_e": {"between_the_crystals": {"Ta": [1.24, 2.02], "N": [-1.71, -1.64]}, "in_the_lower_crystal": {"Ta": 1.66, "N": -1.66}}, "least_and_most_moment_muB": {"Ta": [-0.24, 0.0], "N": [-0.05, 0.0]}}, "structure": {"repeat_in_the_plane_A": [[5.0862, 0.0, 0.0], [-2.5431, 8.7779, 0.0]], "lower_crystal": {"fills_the_heights_below_A": 3.204, "vectors_A": [[5.0862, 0.0, 0.0], [-2.5431, 8.7779, 0.0], [0.0, -2.8441, 0.4825]], "atoms_A": [["Ta", 0.198, 6.276, 4.29], ["N", 1.046, 5.1, 5.979]]}, "atoms_between_A": [["Ta", 2.743, 3.187, 3.329], ["N", 1.048, 1.765, 3.571], ["Ta", 2.741, 0.344, 3.81], ["N", -1.498, 7.702, 4.048], ["Ta", 0.198, 6.276, 4.286], ["N", 3.59, 4.851, 4.532], ["Ta", 0.201, 3.432, 4.777], ["N", 3.592, 2.011, 5.024], ["Ta", 0.199, 0.592, 5.263], ["N", 1.045, 7.95, 5.493], ["Ta", 2.739, 6.521, 5.729], ["N", 1.045, 5.097, 5.976], ["Ta", 2.744, 3.676, 6.231], ["N", 1.051, 2.252, 6.48], ["Ta", 2.743, 0.84, 6.72], ["N", -1.5, 8.203, 6.941], ["Ta", 0.195, 6.769, 7.164], ["N", -1.498, 5.34, 7.41], ["Ta", 0.208, 3.918, 7.678], ["N", 3.594, 2.498, 7.937], ["Ta", 0.204, 1.086, 8.185], ["N", 1.039, 8.455, 8.376], ["Ta", 2.736, 7.015, 8.599], ["N", 1.035, 5.593, 8.853], ["Ta", 2.768, 4.185, 9.137], ["N", 1.089, 2.714, 9.446], ["Ta", 2.749, 1.331, 9.668], ["N", -1.532, 8.688, 9.862], ["Ta", 0.166, 7.253, 10.043], ["N", -1.48, 5.885, 10.2], ["Ta", 0.203, 4.459, 10.529], ["N", 3.726, 2.988, 10.71], ["N", 3.624, 0.091, 11.113], ["Ta", 0.135, 1.443, 11.202], ["Ta", 2.653, 7.352, 11.472], ["N", 1.364, 4.398, 12.467], ["Ta", 2.986, 3.301, 12.524], ["Ta", -0.126, 5.918, 12.771], ["Ta", 2.464, 0.147, 12.932], ["N", 1.426, 7.345, 13.085], ["N", 4.146, 1.63, 13.254], ["N", -1.075, 4.424, 13.952], ["Ta", 2.324, 5.743, 14.112], ["N", -1.05, 7.297, 14.296], ["Ta", 2.368, 8.685, 14.455], ["N", 1.49, 1.254, 14.729], ["Ta", -0.145, 2.757, 14.939], ["N", 1.443, 4.196, 15.368], ["Ta", -0.206, 5.581, 15.559], ["N", 1.503, 7.018, 15.762], ["Ta", -0.203, 8.447, 15.932], ["N", 4.059, 1.109, 16.149], ["Ta", 2.34, 2.503, 16.398], ["N", -1.052, 3.891, 16.697], ["Ta", 2.33, 5.34, 16.969], ["N", -1.045, 6.785, 17.19], ["Ta", 2.349, 8.197, 17.402], ["N", 1.505, 0.845, 17.635], ["Ta", -0.196, 2.257, 17.87], ["N", 1.499, 3.663, 18.145], ["Ta", -0.202, 5.096, 18.4], ["N", 1.496, 6.532, 18.633], ["Ta", -0.197, 7.95, 18.854], ["N", 4.042, 0.592, 19.09], ["Ta", 2.348, 2.011, 19.331], ["N", 4.04, 3.426, 19.585], ["Ta", 2.344, 4.852, 19.834], ["N", -1.047, 6.28, 20.073], ["Ta", 2.345, 7.702, 20.306], ["N", 1.497, 0.346, 20.546], ["Ta", -0.199, 1.765, 20.787], ["N", 1.496, 3.183, 21.031]], "upper_crystal": {"fills_the_heights_above_A": 21.153, "vectors_A": [[-5.0862, 0.0, 0.0], [2.5431, -8.7779, 0.0], [0.0, 2.8441, 0.4825]], "atoms_A": [["Ta", 2.345, 2.502, 16.448], ["N", 1.497, 3.678, 18.137]]}}, "notes_on_the_results": {"doubts": ["In r²SCAN, PBEsol and LDA: a crystal has few channels. ", "In LDA: the program warned of lost moment."]}, "run_times": ["r²SCAN relaxation between two leads, in our DFT code (130 atoms): 80 s on one H100.", "transmission in our DFT code, with no result as it ran out of memory, 6 runs: 31 to 1,533 s each on one H100.", "r²SCAN transmission in our DFT code, in which at least one calculation stopped for want of memory, 2 runs: 4 s each on 32 vCPUs (AMD EPYC, Intel Xeon).", "PBEsol transmission in our DFT code, in which at least one calculation stopped for want of memory, 2 runs: 3 s each on 32 vCPUs (AMD EPYC, Intel Xeon).", "LDA transmission in our DFT code, in which at least one calculation stopped for want of memory, 2 runs: 3 to 4 s each on 32 vCPUs (AMD EPYC, Intel Xeon).", "r²SCAN transmission in our DFT code (280 atoms): 1,480 s on one H100.", "PBEsol transmission in our DFT code (280 atoms): 1,490 s on one H100.", "LDA transmission in our DFT code (280 atoms): 1,982 s on one H100."]}